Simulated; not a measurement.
{"material": "amorphous As₃₈Ge₃₂Te₃₀", "nominal_atomic_percent": {"As": 38.0, "Ge": 32.0, "Te": 30.0}, "how_its_cells_were_made": "A learned potential (a NEP) cooled 6 melts of about 100 atoms (starting temperature 1200 K) at 0.7 K/ps, under 0.3 GPa, and another, PET-MAD, annealed them. VASP, in r²SCAN+rVV10 without spin, then relaxed each glass's atoms and volume at 0 K. The melts were cooled under a load, which was chosen to bring six trial glasses near their measured densities. So fast a quench leaves more disorder than a real glass has, and the composition may really crystallise or unmix.", "cells": 6, "density": {"method": "The volume that VASP's r²SCAN+rVV10 gave after the learned potential's quench.", "known_error": "It was about 4% under the measured density in 32 chalcogenide glasses and films.", "g_per_cm3": 5.22}, "thermal_conductivity": {"method": "Calculated by the harmonic theory of Allen and Feldman, in r²SCAN+rVV10 without spin, by our plane-wave PAW DFT code. That relaxed each cell's atoms again at its volume, to 0.003 eV/Å, and found its force constants by perturbation theory, at 300 eV and Γ. They were interpolated to 4×4×4 wavevectors, with the long-ranged forces of the Born charges. Those forces are left out in cells 1, 2, 3 and 5, where the filled and empty levels at that k-point, which may be a defect's, lie within 0.5 eV, and the levels there are smeared by 0.05 eV. A mode's diffusivity sums its couplings to the others by the heat flux, and we gave that sum's delta function a Gaussian's standard deviation of 0.39 to 0.42 meV, which is four spacings of the lower half of the modes. The modes have Bose–Einstein statistics, and the structure is frozen at every temperature. Anharmonicity, the long free paths of sound waves, any electrons' heat and a film's interfaces are left out.", "known_error": "It usually reads low, and it failed its check on changes. For about 35 chalcogenide glasses and films at room temperature, it gave a median of about 0.75 of the measured value, and 0.6 to 1.15 for eight in ten. Most bulk selenides read about 0.7, as did Ge₂Sb₂Te₅, the best-measured film, while one laboratory's films and two Te-rich glasses mostly read high. It followed the changes among bulk Ge–Ga–Se glasses, but among like tellurides it did worse than assuming none. Other temperatures are unchecked, and many such glasses soften or crystallise below 600 K.", "numerical_tests": "In tests on about ten chalcogenide cells, another k-point moved the value at 300 K by up to 4%, and the recommended 500 eV by about 1% at most. Leaving out the Born charges' forces lowered it by 2 to 6%. VASP's force constants, with our own sum, gave 7% more in one cell. Twice the atoms moved GeSe₂'s by −1 ± 3%.", "cautions": ["Some of these results are doubtful; see the notes after them."], "at_300_k_w_per_m_k": 0.165, "its_standard_error_over_the_cells": 0.004, "by_cell_at_300_k_w_per_m_k": {"1": 0.165, "2": 0.166, "3": 0.154, "4": 0.154, "5": 0.18, "6": 0.17}, "thermal_diffusivity_at_300_k_mm2_per_s": 0.119, "by_temperature_w_per_m_k": {"100 K": 0.149, "150 K": 0.158, "200 K": 0.162, "250 K": 0.164, "300 K": 0.165, "400 K": 0.166, "500 K": 0.166, "600 K": 0.167}, "notes_on_the_results": {"cautions": ["In cell 1, some interpolated modes away from Γ are imaginary, and are left out."]}}, "minimum_thermal_conductivity": {"method": "Cahill and Pohl's formula, for comparison, with the speeds of sound from Voigt's averages of VASP's r²SCAN+rVV10 elastic constants. For those a learned potential proposed how the ions follow a strain.", "known_error": "It reads high. For about 35 chalcogenides, the value at 300 K was a median 1.3 times the measured one, and 1.1 to 2.1 for eight in ten. Such cells' Young's moduli average about 14% under the measured ones, so the speeds are probably a little low.", "longitudinal_and_transverse_speeds_km_per_s": [2.76, 1.56], "at_300_k_w_per_m_k": 0.34, "at_high_temperature_w_per_m_k": 0.35}, "thermodynamics": {"method": "Our harmonic sums over the same r²SCAN+rVV10 modes of our DFT code, at constant volume.", "known_error": "They weren't checked against measurements. They leave out anharmonicity, expansion, the glass transition and the configurational entropy.", "heat_capacity_j_per_g_k": {"100 K": 0.198, "150 K": 0.234, "200 K": 0.251, "250 K": 0.26, "300 K": 0.265, "400 K": 0.27, "500 K": 0.273, "600 K": 0.274}, "vibrational_entropy_at_300_k_j_per_k_and_mole_of_atoms": 41.1, "zero_point_energy_mev_per_atom": 25.4}, "vibrations": {"method": "Our sums over the same harmonic r²SCAN+rVV10 modes and Allen–Feldman diffusivities of our DFT code, with the cells pooled. A participation ratio is 1 where all atoms share a mode's energy equally.", "known_error": "They weren't checked against measurements. In four cells of various glasses, VASP's wavenumbers agreed within about 5 cm⁻¹ (root mean square). So small a cell describes the lowest band poorly, and overstates a localised mode's participation ratio.", "columns": ["per cent of the modes", "their mean diffusivity in mm²/s", "per cent of the conductivity at 300 K", "their mean participation ratio at Γ", "per cent of the infrared intensity at Γ, by the Born charges of cells 4 and 6"], "by_wavenumber_per_cm": {"0 to 20": [1.2, 0.746, 8.0, 0.31, 0.1], "20 to 40": [7.4, 0.328, 21.3, 0.37, 2.5], "40 to 60": [11.3, 0.236, 23.4, 0.41, 4.7], "60 to 80": [12.3, 0.18, 19.2, 0.46, 6.6], "80 to 100": [10.3, 0.132, 11.7, 0.46, 6.8], "100 to 120": [6.5, 0.088, 4.9, 0.37, 5.1], "120 to 140": [4.6, 0.043, 1.7, 0.21, 7.5], "140 to 160": [5.7, 0.032, 1.5, 0.17, 9.4], "160 to 180": [4.8, 0.026, 1.1, 0.15, 8.7], "180 to 200": [7.0, 0.026, 1.5, 0.14, 12.1], "200 to 220": [8.6, 0.031, 2.1, 0.19, 14.2], "220 to 240": [10.1, 0.029, 2.3, 0.2, 12.3], "240 to 260": [7.3, 0.019, 1.1, 0.12, 5.8], "260 to 280": [2.8, 0.01, 0.2, 0.07, 4.2], "280 to 300": [0.1, 0.0, 0.0, 0.03, 0.0]}}, "run_times": ["r²SCAN+rVV10 relaxation, perturbation theory and Allen–Feldman sums in our DFT code, 4 runs (100 atoms): 855 to 924 s each on 16 vCPUs (AMD EPYC).", "r²SCAN+rVV10 relaxation, perturbation theory with a field and Allen–Feldman sums in our DFT code, 2 runs (100 atoms): 968 to 1,085 s each on 16 vCPUs (AMD EPYC)."]}